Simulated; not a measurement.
{"formula": "TlHoSe2", "space_group": "R-3m", "property": "electronic permittivity and Born charges", "method": {"name": "HSE06 perturbation theory, with the ions held, on the structure from r²SCAN+rVV10", "program": "our DFT code", "known_error": "In our tests of HSE06 on 19 crystals without moments, the electronic permittivity was typically 2% from the measured one, and at worst 35% too low, but no tested crystal had 4f in the core."}, "notes": ["The indices and the reflectance, at normal incidence, hold well below the gap and above the vibrations, and the polarisability is by Clausius and Mossotti's relation. A single permittivity is a mean over directions, and the single index and the reflectance follow from the mean electronic permittivity. The principal indices are listed lowest first, and the birefringence is their spread.", "Tensors have x along a and y in the plane of a and b, and a Born tensor is that of the atom at its site's listed position, with a row for each direction of the field.", "The structure's stability wasn't tested in HSE06.", "The values leave out spin–orbit coupling.", "The remaining notes are on the crystal's structure and ground state.", "Ho is calculated as trivalent, with its 4f electrons held in the core, so their moment and levels are left out. Its PAW file is pslibrary's, regenerated with an added f projector that was set by agreement with VASP.", "The gap in r²SCAN+rVV10 is typically 20 to 30% too narrow, by our tests.", "With spin–orbit coupling a gap in r²SCAN+rVV10 is usually too narrow, so it needn't be nearer the real one than the gap without.", "The ground state's values with spin–orbit coupling are our DFT code's without it, plus the changes that VASP finds in r²SCAN, since our DFT code can't add it with our PAW files that hold 4f electrons in the core."], "caution": "Some of these results are doubtful; see the notes after them.", "structure": {"cell": {"a": 4.108, "c": 23.094}, "sites": [["Tl", "3a", 0, 0, 0], ["Ho", "3b", 0, 0, 0.5], ["Se", "6c", 0, 0, 0.2349]], "relaxed_in": "r²SCAN+rVV10", "starting_structure": "a calculated one from the Materials Project"}, "values": {"electronic_permittivity": 7.26, "refractive_index": 2.69, "principal_refractive_indices": [2.645, 2.645, 2.788], "birefringence": 0.143, "reflectance_below_the_gap": 0.21, "electronic_polarisability_Å3_per_formula_unit": 18.2, "electronic_permittivity_tensor": [[7.0, 0, 0], [0, 7.0, 0], [0, 0, 7.77]], "born_charges_e": [{"site": "Tl", "mean": 2.19, "tensor": [[1.68, 0, 0], [0, 1.68, 0], [0, 0, 3.2]]}, {"site": "Ho", "mean": 3.7, "tensor": [[4.16, 0, 0], [0, 4.16, 0], [0, 0, 2.77]]}, {"site": "Se", "mean": -2.94, "tensor": [[-2.92, 0, 0], [0, -2.92, 0], [0, 0, -2.98]]}]}, "ground_state": {"method": "r²SCAN+rVV10", "program": "our DFT code", "energy_above_hull_meV_per_atom": 0, "magnetic_order_without_4f_moments": "none"}, "notes_on_the_results": {"notes": ["The field's first k-mesh was too coarse, so HSE06's response is from a finer one.", "Where the gap without exact exchange is narrow or closed, as it is here, HSE06's electronic permittivity can be far off.", "The remaining notes are on the crystal's structure and ground state.", "The ground state's band edges weren't searched for again with spin–orbit coupling, so its gap with that may be too wide."]}, "run_times": {"this_property": ["Our DFT code, HSE06 single point (4 atoms, 49 k-points): 16 s on 16 vCPUs (AMD EPYC).", "Our DFT code, HSE06 DFPT permittivity and Born charges with their ground state (4 atoms, 49 k-points): 5.5 min on 16 vCPUs (AMD EPYC).", "Our DFT code, HSE06 DFPT permittivity and Born charges with their ground state (4 atoms, 196 k-points, 256-point k-mesh for the field's response in a reduced basis, 2,376-point k-mesh for the sum of the electric susceptibility, 3×3×3 k-mesh for the exact exchange in that response): 7.4 min on 32 vCPUs (AMD EPYC).", "Our DFT code, r²SCAN DFPT permittivity and Born charges with their ground state, 2 runs (4 atoms): 59 s (49 k-points) and 2.7 min (196 k-points, 256-point k-mesh for the field's response in a reduced basis, 2,376-point k-mesh for the sum of the electric susceptibility) on 4 vCPUs (AMD EPYC).", "Together these used 5.7 vCPU-hours."]}}